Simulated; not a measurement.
{"formula": "TlNiOs2O8", "space_group": "P-3", "property": "relaxed structure and formation energy", "method": {"name": "r²SCAN+U (U = 2.4 eV on Ni)", "program": "our DFT code", "known_error": "On oxides and halides with a U in our tests, it missed measured formation enthalpies by 0.03 eV per atom and volumes by 1% on average. Its competing phases and elements may have used any of our builds. Put on one zero, their energies agreed within 0.13 meV per atom in nine of ten, but about one magnetic run in fifty ended in another state."}, "notes": ["A learned potential took the relaxation's first steps, and DFT finished it. No distortion of lower symmetry was looked for, except any that an order of spins or orbitals brings, so the crystal may be unstable against one.", "The values with spin–orbit coupling rest on a further run, with no atom moved and the spins started along c. All the others leave it out. In our tests on six compounds, our DFT code and VASP differed by 0.01 eV per atom on average in the coupling's effect on the formation energy.", "The hull is built from a list of measured and predicted phases of these elements, in the same method. Most of those were relaxed by a learned potential and then loosely by DFT, which in a few left the potential's cell as it was.", "The energies of the metals with a U, and of O₂, F₂ and Cl₂, each have a shift that is fitted to measured formation enthalpies.", "The states at the Fermi level are averaged over about 0.1 eV.", "A label such as O1 counts that element's sites, in the structure's order.", "The formation energy is relative to hcp Tl, Ni's fitted energy, hcp Os and O₂'s fitted energy.", "Our list of phases has no other structure of this formula, so none was compared.", "The magnetic orders were compared without spin–orbit coupling, which is strong on Os, and can change which is lowest.", "r²SCAN+U can choose the wrong magnetic order, or give one to a crystal that really has none."], "caution": "Some of these results are doubtful; see the notes after them.", "structure": {"cell": {"a": 5.257, "c": 7.775}, "sites": [["Tl", "1a", 0, 0, 0], ["Ni", "1b", 0, 0, 0.5], ["Os", "2d", "1/3", "2/3", 0.2804], ["O", "2d", "1/3", "2/3", 0.0554], ["O", "6g", 0.033, 0.325, 0.3452]], "relaxed_in": "r²SCAN+U (U = 2.4 eV on Ni)", "before_relaxation": {"source": "a calculated one from the Alexandria database", "space_group": "P-3", "cell": {"a": 5.497, "c": 7.874}, "sites": [["Tl", "1a", 0, 0, 0], ["Ni", "1b", 0, 0, 0.5], ["Os", "2d", "1/3", "2/3", 0.2797], ["O", "2d", "1/3", "2/3", 0.0543], ["O", "6g", 0.0599, 0.3247, 0.3431]]}}, "values": {"formation_energy_eV_per_atom": -1.061, "energy_above_hull_meV_per_atom": 130, "band_gap_eV": 0.0, "states_at_fermi_level_per_eV_per_atom": 0.59, "unenhanced_sommerfeld_coefficient_mJ_per_K2_per_mol_of_atoms": 1.39, "density_g_per_cm3": 6.88, "volume_Å3_per_atom": 15.51, "magnetic_order": "ferrimagnetic", "kind_of_order_is_decided_in_this_method": true, "net_moment_μB_per_formula_unit": 1.0, "formation_energy_with_spin_orbit_eV_per_atom": -1.045, "band_gap_with_spin_orbit_eV": 0.0, "states_at_fermi_level_with_spin_orbit_per_eV_per_atom": 0.56, "dimensions_of_bonding": 3, "is_polar": false, "nearest_neighbours_Å": {"Os–O": 1.75, "Ni–O": 2.02, "Tl–O": 3.07}, "neighbours": {"Tl": "12 O (6 at 3.07 and 6 at 3.14 Å) [distorted TlO₁₂ cuboctahedron]", "Ni": "6 O at 2.02 Å [NiO₆ octahedron]", "Os": "4 O (1 at 1.75 and 3 at 1.77 Å) [OsO₄ tetrahedron]", "O1": "1 Os at 1.75 Å and 3 Tl at 3.07 Å", "O2": "1 Os at 1.77 Å, 1 Ni at 2.02 Å (Os–O–Ni 133°) and 1 Tl at 3.14 Å"}, "shortest_distances_of_other_pairs_Å": {"Ni–Os": 3.48, "Tl–Os": 3.74, "Tl–Ni": 3.89}, "lowest_mixture_of_other_formulas": [{"formula": "TlOs2O6", "space_group": "R-3m", "share_of_atoms": 0.45, "formation_energy_eV_per_atom": -1.226, "structure_is_by_analogy": true}, {"formula": "OsO4", "space_group": "C2/c", "share_of_atoms": 0.25, "formation_energy_eV_per_atom": -1.141, "structure_is_from": "the Materials Project"}, {"formula": "NiO", "space_group": "Fm-3m", "share_of_atoms": 0.167, "formation_energy_eV_per_atom": -1.234, "structure_is_from": "the Materials Project"}, {"formula": "Tl2OsO5", "space_group": "P6_3/m", "share_of_atoms": 0.133, "formation_energy_eV_per_atom": -1.111, "structure_is_by_analogy": true}], "energy_above_that_mixture_meV_per_atom": 130}, "notes_on_the_results": {"notes": ["Through its 12 O, Tl shares faces with 2 Ni, and edges with 6 Tl and 6 Os. Through its 6 O, Ni shares faces with 2 Tl, and corners with 6 Os. Through its 4 O, Os shares edges with 3 Tl, and corners with 3 Ni.", "The Os ions lie on a symmetry axis and, by a rough count from the net moment, may have their d level partly filled. Uniform strains that split it led to no clearly lower state, but no run started from a Jahn–Teller distortion that alternates from ion to ion. So r²SCAN+U could have missed a gap that needs such a distortion, or an order of the orbitals or charges.", "Occupations of the d shells' natural orbitals, out of 1 for each spin, with U = 2.4 eV on Ni: Ni, majority 0.99 × 3, 0.98 × 2 and minority 0.99 × 3, 0.18 × 2.", "The electrons with a U may settle in several states, and this is the lowest that a search found in this cell.", "Its Fermi level lies about 0.2 eV below a gap of about 0.5 eV, with 1 hole between them for every 12 atoms.", "The crystal comes out as a metal with its U, which suits insulators: a U favours moments, and an order of charges or orbitals that would open a gap can be missed."]}, "run_times": {"relaxation_and_ground_state": ["The learned potential PET-OMat, first guess at the structure, which DFT may not use (12 atoms): 8 s on 4 vCPUs (Intel Xeon).", "Our DFT code, r²SCAN+U single point, 11 runs (12 atoms): from 4 s (24 k-points, spin-polarised, light settings) to 23 s (150 k-points, spin-polarised, light settings) on 4 vCPUs, summing to 1.8 min.", "Our DFT code, r²SCAN+U single point, 13 runs (spin-polarised, light settings): from 6 s (12 atoms, 81 k-points) to 21 s (24 atoms, 72 k-points) on 16 vCPUs, summing to 2.8 min.", "Our DFT code, r²SCAN+U search for the lowest filling of the orbitals, 2 runs (12 atoms, 18 k-points, spin-polarised, light settings): 11 to 27 s each on 4 vCPUs (Intel Xeon).", "Our DFT code, r²SCAN+U relaxation, 11 runs (spin-polarised): from 12 s (12 atoms, 486 k-points, 2 steps) to 9.7 min (12 atoms, 224 k-points, 18 steps) on 16 vCPUs, summing to 24 min.", "Our DFT code, r²SCAN+U single point with band energies, 2 runs (12 atoms, 486 k-points, spin-polarised): 11 s (bands at 37 k-points) and 37 s (bands at 234 k-points) on 16 vCPUs (Intel Xeon).", "Our DFT code, r²SCAN+U single point with density of states (12 atoms, 144 k-points, 1,152-point k-mesh for the density of states, spin-polarised): 15 s on 16 vCPUs (Intel Xeon).", "Our DFT code, r²SCAN+U+SOC single point with density of states (12 atoms, 144 k-points, 1,152-point k-mesh for the density of states): 3.4 min on 16 vCPUs (Intel Xeon).", "Together these used 8.5 vCPU-hours."]}}